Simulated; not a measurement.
{"formula": "Hf4IrCu", "space_group": "P4/mmm", "property": "plasma frequency and Fermi velocity", "method": {"name": "r²SCAN", "program": "The DFT code and BoltzTraP2 26.3.1", "known_error": "In our tests on 28 metals, its plasma frequencies missed the measured ones by 13% in the median and were mostly too high, most of all in the magnets Fe and FeSn, at 1.7 and 2.6 times the measured."}, "notes": ["BoltzTraP2 interpolated the bands from 429 irreducible k-points. The sums over the Fermi surface are at 300 K, without spin–orbit coupling. The plasma frequency is Drude's, unscreened. All electrons are taken to have one mean free path λ, which isn't calculated. Correlations that make electrons heavier are left out."], "values": {"plasma_frequency_eV": 3.45, "rms_fermi_velocity_1e5_m_per_s": 4.3, "resistivity_times_mean_free_path_1e-16_ohm_m2": 18.8, "lowest_plasma_frequency_eV": 2.37, "highest_plasma_frequency_eV": 3.88, "resistivity_times_mean_free_path_along_best_axis_1e-16_ohm_m2": 15.1, "resistivity_times_mean_free_path_along_worst_axis_1e-16_ohm_m2": 36.9}, "structure": {"cell": {"a": 3.211, "c": 10.89}, "sites": [["Hf", "2g", 0, 0, 0.3427], ["Hf", "2h", 0.5, 0.5, 0.1541], ["Ir", "1a", 0, 0, 0], ["Cu", "1d", 0.5, 0.5, 0.5]], "relaxed_in": "r²SCAN", "starting_structure": "a calculated one from the Alexandria database"}, "ground_state": {"method": "r²SCAN", "program": "dft", "energy_above_hull_meV_per_atom": 58, "magnetic_order": "none"}, "notes_on_the_results": {"notes": ["The plasma frequency is 3.88 eV in the ab plane and 2.37 along c, with a root mean square of 3.45. On their own k-mesh, these sums have 0.46 states per eV and atom at the Fermi level.", "The resistivity times λ is 15.1 × 10⁻¹⁶ Ω m² in the ab plane and 36.9 along c, with a harmonic mean of 18.8."]}, "run_times": {"this_property": ["r²SCAN single point with band energies, 2 runs (6 atoms, 392 k-points): 30 s (bands at 72 k-points) and 40 s (bands at 180 k-points) on 4 vCPUs (Intel Xeon).", "r²SCAN single point with band energies, 3 runs (6 atoms, 392 k-points): from 12 s to 23 s (both of those: bands at 320 k-points) on 16 vCPUs, summing to 51 s.", "BoltzTraP2, band interpolation and Boltzmann transport, 3 runs (6 atoms, 5 bands): from 3 s (72 irreducible k-points) to 4 s (429 irreducible k-points) on 4 vCPUs (AMD EPYC), summing to 11 s.", "Together these used 19 vCPU-minutes."]}}